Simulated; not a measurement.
{"formula": "C15H21BrO2", "space_group": "P2_1", "property": "effective masses", "method": {"name": "r²SCAN+rVV10 without spin–orbit coupling or phonons, as the bare bands' conductivity masses, averaged over each edge's carriers at 300 K", "program": "The DFT code and BoltzTraP2 26.3.1"}, "notes": ["A carrier's mass is the harmonic mean over directions.", "The distance to the next band is the least at one k-point, among the states within 0.1 eV of the edge.", "A density-of-states mass gives the effective density of states at 300 K, and can lie under the conductivity mass where a band isn't parabolic.", "Values are capped at 50 mₑ. A heavier mass is only rough, and the interpolation's noise can make it far too light.", "Coordinates of k are in the reciprocal axes of the conventional cell.", "The remaining notes are on the crystal's structure and ground state.", "In a crystal of molecules, the gap in r²SCAN+rVV10 was typically 35 to 45% narrower than by G₀W₀ in our tests."], "values": {"electron_mass_mₑ": 4.0, "electron_masses_by_direction_mₑ": {"along a": 1.4, "along b": 21, "normal to the ab plane": "over 50"}, "electron_density_of_states_mass_mₑ": 7.5, "effective_density_of_conduction_states_at_300_K_per_cm3": 5.2e+20, "conduction_bottom_at": "zone-boundary point k = (0.5, 0.5, 0)", "distance_to_the_next_conduction_band_eV": 0.0, "hole_mass_mₑ": 6.2, "hole_masses_by_direction_mₑ": {"at 2° from a": 3.4, "along b": 5.8, "at 2° from the normal to the ab plane": "over 50"}, "hole_density_of_states_mass_mₑ": 5.0, "effective_density_of_valence_states_at_300_K_per_cm3": 2.8e+20, "valence_top_at": "zone-boundary point k = (0.5, 0, −0.5)", "distance_to_the_next_valence_band_eV": 0.0}, "structure": {"cell": {"a": 5.398, "b": 9.107, "c": 13.298, "beta": 96.38}, "sites": [["C", "2a", 0.0089, 0, 0.205], ["C", "2a", 0.075, 0.9493, 0.5696], ["C", "2a", 0.0977, 0.5257, 0.8931], ["C", "2a", 0.1153, 0.4107, 0.7323], ["C", "2a", 0.121, 0.0648, 0.6534], ["C", "2a", 0.1402, 0.7887, 0.5942], ["C", "2a", 0.323, 0.4623, 0.9302], ["C", "2a", 0.3411, 0.3443, 0.7675], ["C", "2a", 0.3767, 0.8555, 0.8061], ["C", "2a", 0.3959, 0.0868, 0.6957], ["C", "2a", 0.4181, 0.7589, 0.6241], ["C", "2a", 0.4424, 0.3709, 0.8671], ["C", "2a", 0.4597, 0.0146, 0.7992], ["C", "2a", 0.4786, 0.2486, 0.7], ["C", "2a", 0.4953, 0.7485, 0.7376], ["H", "2a", 0.0101, 0.0397, 0.7155], ["H", "2a", 0.0369, 0.3964, 0.6543], ["H", "2a", 0.0476, 0.1684, 0.6212], ["H", "2a", 0.029, 0.7453, 0.6515], ["H", "2a", 0.0848, 0.725, 0.5257], ["H", "2a", 0.122, 0.4543, 0.4606], ["H", "2a", 0.1843, 0.0496, 0.2336], ["H", "2a", 0.1779, 0.9831, 0.5067], ["H", "2a", 0.1733, 0.8481, 0.7929], ["H", "2a", 0.3017, 0.2599, 0.2485], ["H", "2a", 0.3232, 0.7495, 0.2699], ["H", "2a", 0.3384, 0.5218, 0.1788], ["H", "2a", 0.3706, 0.0787, 0.855], ["H", "2a", 0.4061, 0.4855, 1.0062], ["H", "2a", 0.3796, 0.8224, 0.1045], ["H", "2a", 0.424, 0.8177, 0.8841], ["H", "2a", 0.4496, 0.637, 0.76], ["H", "2a", 0.4682, 0.4082, 0.5987], ["H", "2a", 0.4802, 0.1491, 0.4881], ["H", "2a", 0.4749, 0.3447, 0.4091], ["H", "2a", 0.5143, 0.0379, 0.6428], ["O", "2a", 0.4527, 0.3014, 0.5981], ["O", "2a", 0.4948, 0.6224, 0.5807], ["Br", "2a", 0.0619, 0.1558, 0.0222]], "relaxed_in": "r²SCAN+rVV10", "starting_structure": "a measured one from the Crystallography Open Database"}, "ground_state": {"method": "r²SCAN+rVV10", "program": "dft", "energy_above_hull_meV_per_atom": 132, "magnetic_order": "none"}, "notes_on_the_results": {"notes": ["Electrons, whose edge lies at the zone-boundary point k = (0.5, 0.5, 0): 1.44 mₑ along a, 21.2 along b and 250 normal to the ab plane, with a harmonic mean of 4.03. Their density-of-states mass, with all bands and valleys, is 7.52 mₑ. Two bands meet at the edge, to within 5 meV.", "Holes, whose edge lies at the zone-boundary point k = (0.5, 0, −0.5): 3.38 mₑ at 2° from a, 5.82 along b and 69 at 2° from the normal to the ab plane, with a harmonic mean of 6.22. Their density-of-states mass, with all bands and valleys, is 5.02 mₑ. At the edge's own wavevector, the next band lies 0.21 eV lower. Among the states within 0.1 eV of the edge, that vertical distance falls to zero."], "on_the_method": {"known_error": "We have no test on crystals of molecules or on bands as narrow as its electrons' and holes', whose masses depend strongly on the functional, and whose real carriers often hop as small polarons."}}, "run_times": {"this_property": ["r²SCAN+rVV10 single point with band energies, 6 runs (78 atoms, 16 k-points): from 11 s (bands at 1 k-point) to 1.9 min (bands at 320 k-points) on 16 vCPUs (AMD EPYC), summing to 6.8 min.", "BoltzTraP2, band interpolation and Boltzmann transport (78 atoms, 8 bands, 410 irreducible k-points): 3 s on 4 vCPUs (AMD EPYC).", "Together these used 1.8 vCPU-hours."]}}